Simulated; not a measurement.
{"formula": "C16H18N4S2", "space_group": "P2_1/c", "property": "spin–orbit splittings at the band edges", "method": {"name": "r²SCAN with spin–orbit coupling", "program": "dft", "known_error": "In our tests on 11 semiconductors with no atom heavier than tellurium, r²SCAN's split-off energies were typically 5% under the measured ones (in Carrier and Wei, arXiv:cond-mat/0403409), while its gaps are usually too narrow, and its spin splittings have had only one test against measurement (Sakano et al., arXiv:1205.3005)."}, "notes": ["The bands, and so the gap, were made self-consistent with spin–orbit coupling, with no atom moved.", "The crystal has an inversion, which with time reversal keeps every level twofold, so no band's spins are split.", "Coordinates of k are in the reciprocal axes of the conventional cell.", "The remaining notes are on the crystal's structure and ground state.", "In a crystal of molecules, the gap in r²SCAN+rVV10 was typically 35 to 45% narrower than by G₀W₀ in our tests."], "values": {"r²SCAN_gap_without_the_coupling_eV": 2.15, "r²SCAN_gap_with_the_coupling_eV": 2.15, "valence_top_at": "near k = (0, 0.42, 0.17)", "conduction_bottom_at": "near k = (0.4, 0, 0.02)", "valence_spin_splitting_meV": 0, "valence_spin_splitting_coefficient_α_eV_Å": 0, "conduction_spin_splitting_meV": 0, "conduction_spin_splitting_coefficient_α_eV_Å": 0}, "structure": {"cell": {"a": 10.444, "b": 5.965, "c": 13.055, "beta": 104.67}, "sites": [["C", "4e", 0.0431, 0.1954, 0.092], ["C", "4e", 0.0762, 0.0827, 0.1884], ["C", "4e", 0.1411, 0.1882, 0.5601], ["C", "4e", 0.2061, 0.0945, 0.2487], ["C", "4e", 0.2694, 0.1856, 0.6257], ["C", "4e", 0.3743, 0.6904, 0.1373], ["C", "4e", 0.3758, 0.051, 0.5964], ["C", "4e", 0.4428, 0.5685, 0.5097], ["H", "4e", 0.003, -0.012, 0.2162], ["H", "4e", 0.0575, 0.6897, 0.4571], ["H", "4e", 0.1199, 0.1011, 0.4847], ["H", "4e", 0.2362, 0.0085, 0.3245], ["H", "4e", 0.2756, 0.7373, 0.6083], ["H", "4e", 0.3596, 0.0463, 0.5104], ["H", "4e", 0.4004, 0.691, 0.2237], ["H", "4e", 0.4383, 0.1594, 0.8476], ["H", "4e", 0.4727, 0.1253, 0.631], ["N", "4e", 0.3012, 0.2078, 0.2189], ["N", "4e", 0.4678, 0.6691, 0.6029], ["S", "4e", 0.2985, 0.5851, 0.4185]], "relaxed_in": "r²SCAN+rVV10", "starting_structure": "a measured one from the Crystallography Open Database"}, "ground_state": {"method": "r²SCAN+rVV10", "program": "dft", "energy_above_hull_meV_per_atom": 184, "magnetic_order": "none"}, "notes_on_the_results": {"notes": ["Without the coupling, neither edge is a threefold level that lies clear of the other bands, so no split-off energy is given.", "The remaining notes are on the crystal's structure and ground state.", "Its volume ends 6% smaller than in the measured structure from which it began. The calculation leaves out thermal and zero-point expansion."]}, "run_times": {"this_property": ["r²SCAN single point, 2 runs (80 atoms): 6 s (12 k-points) and 13 s (48 k-points) on 16 vCPUs (AMD EPYC).", "r²SCAN single point with band energies, 3 runs (80 atoms, 12 k-points): from 10 s (bands at 10 k-points) to 50 s (bands at 33 k-points) on 16 vCPUs, summing to 88 s.", "r²SCAN+SOC single point with band energies (80 atoms, 12 k-points, with a search for the band edges over many further k-points): 57 s on 16 vCPUs (Intel Xeon).", "Together these used 44 vCPU-minutes."]}}